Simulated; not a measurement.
{"formula": "AsSe5", "space_group": "Cm", "property": "optical response and colour of a metal", "method": {"name": "r²SCAN+rVV10", "program": "dft", "known_error": "In our tests on 21 metals, its reflectance near 633 nm missed the measured one by 4 percentage points in the median, but by 19 to 28 in copper, TiN and AuAl₂, and in an earlier test by 38 in VN."}, "notes": ["The spectrum is that of independent particles, without local fields or spin–orbit coupling. The free electrons' damping isn't calculated, but taken as 0.1 eV. The transitions between bands are smeared by 0.1 eV, and their lifetimes, which would smooth peaks and dips, are left out.", "A reflectance is a flat surface's at normal incidence, and the colour is that of its mirror reflection in daylight. They and ε are means over polarisations. The film is free-standing and has that mean ε, and the sunlight is AM1.5G. The sphere is far smaller than the wavelength, and a value for a range is a mean over photon energy.", "Local fields would change ε most for light polarised perpendicular to its layers.", "The lowest plasmon is taken as the first energy at which ε₁ rises through zero with an ε₂ under 2, or under 5 if that zero is sharp. The strongest peak of energy loss can lie far higher. Over 8 eV ε₁ often grazes zero, so the plasmon can be many eV wide, and another zero could have counted. Its energy hasn't been tested against measurement."], "values": {"unscreened_plasma_energy_of_free_electrons_eV": 2.9, "least_unscreened_plasma_energy_over_polarisations_eV": 1.2, "polarisation_of_plasmon_and_onset": "in the direction in which the crystal conducts best", "lowest_plasmon_eV": 19.83, "interband_onset_eV": null, "reflectance_percent": {"450 nm": 47, "550 nm": 42, "633 nm": 43, "650 nm": 42}, "permittivity_at_633_nm": {"ε1": 12, "ε2": 14}, "interband_ε2": {"0.5 eV": 14, "0.75 eV": 15, "1 eV": 13, "1.25 eV": 8.6, "1.5 eV": 7.3, "2 eV": 14, "3 eV": 19, "5 eV": 5.6}, "colour_CIELAB": {"L*": 71, "a*": 1, "b*": -5, "C*": 5}, "sunlight_absorbed_by_an_opaque_piece_percent": 57, "daylight_through_a_10_nm_film_percent": 30, "width_of_hyperbolic_range_eV": 0.27, "absorption_of_a_small_sphere_in_water_um2_per_um3": {"400 to 700 nm": 7.1, "700 to 1350 nm": 5.1}, "mean_interband_ε2_from_800_to_2500_nm": 12}, "structure": {"cell": {"a": 12.723, "b": 3.59, "c": 7.722, "beta": 123.43}, "sites": [["As", "2a", 0, 0, 0], ["Se", "2a", 0.1603, 0, 0.9146], ["Se", "2a", 0.3661, 0, 0.7523], ["Se", "2a", 0.4876, 0, 0.4335], ["Se", "2a", 0.6358, 0, 0.3472], ["Se", "2a", 0.8199, 0, 0.1786]], "relaxed_in": "r²SCAN+rVV10", "starting_structure": "a calculated one from the Alexandria database"}, "ground_state": {"method": "r²SCAN+rVV10", "program": "dft", "energy_above_hull_meV_per_atom": 87, "magnetic_order": "none"}, "notes_on_the_results": {"notes": ["The free electrons' plasma energy is 2.90 eV (4.1 along b, 2.6 at 61° from c and 1.2 at 28° from a). The plasmon is given for light polarised in the direction in which the crystal conducts best. That polarisation's ε₁ first rises through zero at 1.10 eV, but with an ε₂ of 10 that is too damped to count as a plasmon. The lowest zero that is sharp, or has little loss, is the plasmon at 19.83 eV.", "Up to 8 eV, the mean ε₂ of the transitions between bands has local peaks of 16 at 0.8 eV and 25 at 3.3 eV. For light polarised in the direction in which the crystal conducts best, the ε₂ of the transitions between bands is already over 1 at 0.3 eV, the lowest energy that is looked at, so no onset is given. A clear window, in which it stays under 1 just above the plasmon, is looked for only where the plasmon lies under 5 eV.", "At 633 nm, by axis, ε is 11 + 3.8i at 22° from c, 12 + 23i at 56° from a and 13 + 17i along b. Depending on the polarisation, the reflectance runs from 31 to 51%, a contrast of 21 points by the unrounded values.", "Between 0.5 and 5 eV, a small sphere of it in water absorbs with its most prominent peak at 1.08 eV, where its cross-section for each volume is 7.2 μm² per μm³ and ε is −0.75 + 11i for the polarisation that absorbs most. By 5 eV that cross-section has risen further, to 83. The sphere's plasmon needs ε₁ near −3.5 and a small ε₂.", "From 0.33 eV to 0.60 eV the crystal is hyperbolic: ε₁ is negative for one polarisation and positive for another, and in both larger in size than ε₂. The loss matters least at 0.44 eV, where ε is −59 + 34i along b and 15 + 8.7i at 17° from a. Its lower end is set by the positive ε₁, and just beyond it ε is 9.6 + 10i at 22° from a. Its upper end is set by the negative ε₁, and just beyond it ε is −23 + 24i along b."]}, "run_times": {"this_property": ["r²SCAN+rVV10 single point with independent-particle optics (6 atoms, 384 k-points, 42 empty bands): 76 min on 4 vCPUs (AMD EPYC)."]}}